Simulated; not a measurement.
{"formula": "LaNi2SnAs", "space_group": "P4/nmm", "property": "orbital make-up of the electronic states", "method": {"name": "r²SCAN, with Löwdin's projections of the states", "program": "our DFT code", "known_error": "In our tests on 61 crystals, our DFT code and VASP agreed within 0.05 eV on a centre and 1 point on a share nine times in ten, but another choice of orbitals often changes a share by 10 to 60% of itself, and typically moves a centre by 0.1 eV, or by 0.3 for an early metal's d and 0.7 for a metal's p."}, "notes": ["Our DFT code projects the states on free atoms' orbitals, made orthogonal by Löwdin's method, and our own script averages over energy, so counts and shares are approximate.", "A shell's centre is the mean energy of the middle 80% of its filled states, over all its element's atoms, and its marks are the means around their 10% and 90% points. Its count includes its share of the bonds, so a formally empty shell has one too.", "Energies are from the Fermi level, and states are counted down to −12 eV, or −17 for La 5d, Sn 5s, Sn 5p, As 4s and As 4p. A shell may have gaps between its marks, so its centre is a mean and needn't be a level. Weight in a distant band can pull a mark far out, and the centre too.", "Densities of states are of both spins, and are converged to about 5%, except beside narrow peaks and in dips. Those at the Fermi level are averaged over about 0.1 eV, so beside a steep edge they take in its tail.", "The rest of the states lies in shells that aren't named, such as most elements' outer s, or in no orbital, as between the atoms. Most metals' empty p shells aren't projected on, so their neighbours' counts and shares take in part of that weight.", "The d shell of La is wide enough to take in part of the neighbours' states, so its weight in the filled states and at the Fermi level can be too high.", "The f shell of La is empty in the free atom, so its count is mixed in from other states, and its weight in the filled states and at the Fermi level depends much on the projection.", "These states are calculated without spin–orbit coupling, which would split Sn 5p."], "values": {"filled_shells": {"La 5d": {"electrons_per_atom": 2.3, "centre_eV": -2.71, "lower_mark_eV": null, "upper_mark_eV": -0.3}, "La 4f": {"electrons_per_atom": 0.2, "centre_eV": -1.8, "lower_mark_eV": -5.0, "upper_mark_eV": -0.2}, "Ni 3d": {"electrons_per_atom": 8.9, "centre_eV": -1.83, "lower_mark_eV": -3.2, "upper_mark_eV": -0.8}, "Sn 5s": {"electrons_per_atom": 1.4, "centre_eV": -7.72, "lower_mark_eV": -8.8, "upper_mark_eV": -4.4}, "Sn 5p": {"electrons_per_atom": 3.0, "centre_eV": -2.69, "lower_mark_eV": -4.5, "upper_mark_eV": -0.6}, "As 4s": {"electrons_per_atom": 1.6, "centre_eV": -11.41, "lower_mark_eV": -12.8, "upper_mark_eV": -6.2}, "As 4p": {"electrons_per_atom": 3.6, "centre_eV": -3.86, "lower_mark_eV": -6.3, "upper_mark_eV": -1.1}}, "states_at_the_fermi_level_per_eV_per_atom": 0.69, "mean_states_per_eV_per_atom_in_ranges_from_the_fermi_level": {"−1.5 to 0 eV": 1.09, "−0.3 to 0 eV": 0.75, "0 to 0.3 eV": 0.49, "0 to 1.5 eV": 0.42}, "shares_at_the_fermi_level_percent": {"Ni 3d": 45, "La 5d": 19, "Sn 5p": 14, "As 4p": 10, "La 4f": 3, "As 4s": 2, "Sn 5s": 1, "the rest": 6}, "states_at_the_fermi_level_per_eV_per_atom_of_its_element": {"La 5d": 0.67, "La 4f": 0.092, "Ni 3d": 0.77, "Sn 5s": 0.04, "Sn 5p": 0.48, "As 4s": 0.074, "As 4p": 0.35}}, "structure": {"origin_choice": 2, "cell": {"a": 4.41, "c": 9.713}, "sites": [["La", "2c", 0.25, 0.25, 0.2618], ["Ni", "2a", 0.75, 0.25, 0], ["Ni", "2c", 0.25, 0.25, 0.5976], ["Sn", "2c", 0.25, 0.25, 0.8681], ["As", "2b", 0.75, 0.25, 0.5]], "relaxed_in": "r²SCAN", "starting_structure": "a calculated one from the Open Quantum Materials Database"}, "ground_state": {"method": "r²SCAN", "program": "our DFT code", "energy_above_hull_meV_per_atom": 125, "magnetic_order": "none"}, "notes_on_the_results": {"notes": ["Part of La 5d lies far down, among the s bands, which pull its lower mark down to −8.2 eV, so that isn't given as a value.", "Within 1.5 eV of the Fermi level the density of states, per eV and atom and averaged over about 0.1 eV, is highest (2.33) at −1.30 eV. It stays above half of that from −2.12 to −1.07 eV, which reaches beyond those 1.5 eV. Within 1.5 eV of the Fermi level it is lowest (0.33) at +1.40 eV."]}, "run_times": {"this_property": ["Our DFT code, r²SCAN single point with density of states (10 atoms, 256 k-points, 1,575-point k-mesh for the density of states): 13 s on 16 vCPUs (AMD EPYC)."]}}